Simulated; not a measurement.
{"property": "core-level binding energies and their shifts (XPS)", "surface": "Si(111), with one Cl on each top Si atom", "species": "ClF3 (chlorine trifluoride), after a reaction on the surface. It is split into Cl (bonded to the surface's Si), 2 × F (bonded to the surface's Si) and Cl2FSi (with Cl2Si from the slab, with no bond to the surface). Within the adsorbate 3 Cl–F bonds opened. Within the slab 3 Si–Si and 1 Si–Cl bonds opened and 1 Si–Cl bond formed.", "structure_from": "r²SCAN+rVV10 in our DFT code relaxed it, after a search with a learned potential. That search was for the whole adsorbate and met this product on the way, so other products may lie lower, and the barrier to it wasn't calculated. In that functional it lies at -9.09 eV from the clean slab and the free adsorbate.", "series": ["Core levels of the products of the adsorption of fluorinating gases on Si(111), with one Cl on each top Si atom, changing the gas", "Core levels of the products of the adsorption of the compounds MF3 on Si(111), with one Cl on each top Si atom, changing the central atom M", "Core levels of the products of the adsorption of ClF3 on Si(111), changing how the surface is ended"], "slab": "The slab was cut from the bulk crystal, with 3 bilayers and an H-capped back. The lowest bilayer and its H are held. Here its cell has 54 Si, 9 H, 10 Cl and 3 F in all, on 1.15 nm², which makes 0.87 of the added species per nm².", "definition": "A binding energy is the energy that takes one electron out of that atom's core shell, with the other electrons relaxed and the nuclei held, as in the main line of an X-ray photoelectron spectrum (XPS). It counts from the clean face's vacuum level, with the substrate's own lines held where they are on the clean face, as spectra are aligned in practice. A measured spectrum counts from the sample's Fermi level, and so lies several eV lower, so it's the distances between the lines here, the substrate's included, that compare with one. A shift is this line less the other, so that a positive one is a higher binding energy. Its initial-state part is the change in the depth of the shell's Kohn–Sham level without a hole, and its final-state part is the rest, which is negative where the hole is better screened. Satellites, multiplets and vibrations are left out.", "method": "Plane-wave PAW DFT in VASP 6.6.1, in r²SCAN, HSE06 and PBEsol, all on that one structure, with a cutoff of 450 eV, real-space projectors, Gaussian smearing of 0.05 eV, a shifted 2×2 mesh, and the Coulomb kernel cut off across the vacuum. The PAW files are Si_GW, H, Cl_GW and F. Each energy is the difference of two self-consistent total energies, with and without the hole (ΔSCF). The hole is spherical and has no spin, and the rest of the core is frozen. The runs have no spin. The electron leaves the slab. Our own classical correction turns the thin slab, with a hole in every cell, into a thick solid with one hole. It treats the hole as a charge in a layered dielectric (after Komsa and Pasquarello, Phys. Rev. Lett. 110, 095505, 2013), whose permittivity is the slab's own answer to a field in r²SCAN. With a hole the bands' fillings are held, with few or no empty bands, so VASP's warnings of too few bands and of their order are expected. The energy is minimised until a step gains under 3 meV, or for at most 16 steps (twice, if those still gain over 30), in PBEsol from the ground state's orbitals, and then in each other functional from the last one's. That aims at the state which grows out of the ground state, though where the hole pulls an empty level down, electrons can drift into it. HSE06 took one point of that mesh, plus r²SCAN's change from there to the whole mesh. Charges are Bader's, from critic2, and count the hole's own. They're only a rough guide to a shift, since a hole makes its atom's basin swell, and the border between two atoms of one element moves easily. So a species' gain of Bader electrons overstates what the hole draws from the slab, most of all where its atom is bonded to the surface. A bond here is a distance within about 0.4 Å of the sum of two covalent radii.", "scale": "The calculation gives only differences, so each functional is made to match one measured line of each element, which no shift depends on: Cl 2p3/2 at 207.39 eV in HCl gas (as given by Beach, 1985); F 1s at 694.31 eV in HF gas (as given by Beach, 1985); Si 2p3/2 at 107.1 eV in SiH4 gas (our estimate from the 107.3 eV that Ozaki et al., 2016 give for Si 2p, which we take for the doublet's centre).", "known_errors": "Our lab check was on bare and ended faces of Si, Ge, diamond and SiC, small organic molecules on Si and Ge, and bare III–V faces. r²SCAN missed 31 measured shifts between two lines of one element in one sample by 0.12 eV on average, or 25% of their mean size (HSE06 by 0.12 eV and PBEsol by 0.14 eV), and by 0.6 at most, and had the right sign in 24 of the 25 of 0.2 eV or more. It missed 6 distances between lines of unlike elements by 0.17 eV on average, or 0.06% (HSE06 by 0.16 eV and PBEsol by 0.24 eV), and by 0.3 at most. In a change of those from one species or surface to another it missed by 0.23 eV, or 25% of the changes' mean size. That met our own marks. On the molecules by which we chose the PAW files, r²SCAN's shifts differed on average from those of all-electron PySCF, whose whole core relaxes, by 0.09 eV for Cl (3%; 7 molecules; 0.03 eV in the final-state part alone), 0.03 eV for F (3%; 8 molecules; 0.01 eV in the final-state part alone) and 0.18 eV for Si (7%; 6 molecules; 0.11 eV in the final-state part alone). In tests on a few insulators and semiconductors, a line moved by 0.03 eV on average and 0.16 at most with the holes twice as far apart, at the same coverage (21 holes, in PBEsol); by 0.03 eV on average and 0.10 at most with a thicker slab (9 holes, in PBEsol); by 0.01 eV on average and 0.08 at most with a finer k-mesh (15 holes, in PBEsol); by 0.03 eV on average and 0.13 at most with a cutoff of 600 eV and exact projectors (9 holes, in r²SCAN). No shift of a surface species from a free molecule was checked against measurements, and such a one also has the error of the face's vacuum level. The lines are for this coverage, and include the field of the species in the other cells. In three PBEsol tests outside metals, a quarter of the coverage moved a line by 0.14 to 0.37 eV, or 14 to 27% of the species' change to the vacuum level. A line also depends on its structure: bonds 0.02 Å shorter moved one molecule's Hf 4f by 0.22 eV.", "not_calculated": "The lines of 1 further sort of atom in or beside the species.", "substrate": {"about": "Its own lines are of a hole on one atom near the clean slab's middle, which is only 6 Å under its outermost atoms, moved by their initial-state shifts to the mean of that element's atoms there.", "binding_energy_eV": {"Si 2p3/2": {"r²SCAN": 105.07, "HSE06": 105.23, "PBEsol": 105.14}}, "electronic_permittivity_in_the_slab's_middle_in_r²SCAN": 11.6, "change_of_the_vacuum_level_from_the_clean_face's_in_r²SCAN_eV": -0.14}, "lines": [{"line": "Cl 2p3/2", "atom": "Cl1", "which_is": "Cl, bonded to Si of the surface", "atoms_like_it_with_itself": 1, "bond_lengths_ang": {"surface Si": [2.11]}, "height_over_the_clean_face's_outermost_heavy_atom_ang": -1.2, "binding_energy_eV": {"r²SCAN": 204.43, "HSE06": 204.45, "PBEsol": 204.36}, "shifts": [{"from": "free ClF3's Cl bonded to 3 F", "eV": {"r²SCAN": -8.36, "HSE06": -8.67, "PBEsol": -8.22}, "initial-state_part_in_r²SCAN_eV": -5.15, "final-state_part_in_r²SCAN_eV": -3.21}], "in_r²SCAN": {"bader_charge_without_and_with_the_hole_e": [-0.72, -0.07], "species'_gain_of_bader_electrons_with_the_hole": 0.37, "correction_for_the_hole's_images_already_included_eV": 2.57}}, {"line": "F 1s", "atom": "F2", "which_is": "F, bonded to Si of the surface", "atoms_like_it_with_itself": 1, "bond_lengths_ang": {"surface Si": [1.6]}, "height_over_the_clean_face's_outermost_heavy_atom_ang": -0.5, "binding_energy_eV": {"r²SCAN": 690.91, "HSE06": 690.85, "PBEsol": 690.79}, "shifts": [{"from": "free ClF3's F bonded to Cl (the mean of 3 such atoms, at 693.16 eV in r²SCAN, which lie from 692.35 to 694.77)", "eV": {"r²SCAN": -2.25, "HSE06": -2.26, "PBEsol": -2.38}, "initial-state_part_in_r²SCAN_eV": -0.74, "final-state_part_in_r²SCAN_eV": -1.51}], "in_r²SCAN": {"bader_charge_without_and_with_the_hole_e": [-0.85, -0.05], "species'_gain_of_bader_electrons_with_the_hole": 0.23, "correction_for_the_hole's_images_already_included_eV": 2.62}}, {"line": "F 1s", "atom": "F3", "which_is": "F, bonded to Si of the surface", "atoms_like_it_with_itself": 2, "bond_lengths_ang": {"surface Si": [1.57]}, "height_over_the_clean_face's_outermost_heavy_atom_ang": 2.1, "binding_energy_eV": {"r²SCAN": 692.63, "HSE06": 692.6, "PBEsol": 692.53}, "shifts": [{"from": "free ClF3's F bonded to Cl (the mean of 3 such atoms, at 693.16 eV in r²SCAN, which lie from 692.35 to 694.77)", "eV": {"r²SCAN": -0.53, "HSE06": -0.51, "PBEsol": -0.64}, "initial-state_part_in_r²SCAN_eV": -0.34, "final-state_part_in_r²SCAN_eV": -0.19}], "in_r²SCAN": {"bader_charge_without_and_with_the_hole_e": [-0.82, -0.01], "species'_gain_of_bader_electrons_with_the_hole": 0.22, "range_of_the_like_atoms'_initial-state_shifts_from_this_one_eV": [0.0, 0.07], "correction_for_the_hole's_images_already_included_eV": 3.4}}, {"line": "Si 2p3/2", "atom": "Si4", "which_is": "surface Si bonded to 2 Cl, and to 2 F of the species", "atoms_like_it_with_itself": 1, "bond_lengths_ang": {"Cl": [2.01, 2.01], "species F": [1.57, 1.57]}, "height_over_the_clean_face's_outermost_heavy_atom_ang": 2.4, "binding_energy_eV": {"r²SCAN": 109.83, "HSE06": 109.91, "PBEsol": 109.52}, "shifts": [{"from": "the substrate's own line", "eV": {"r²SCAN": 4.76, "HSE06": 4.69, "PBEsol": 4.38}, "initial-state_part_in_r²SCAN_eV": 2.23, "final-state_part_in_r²SCAN_eV": 2.53}], "in_r²SCAN": {"bader_charge_without_and_with_the_hole_e": [3.11, 3.0], "correction_for_the_hole's_images_already_included_eV": 3.46}}, {"line": "Cl 2p3/2", "atom": "Cl5", "which_is": "surface Cl bonded to Si", "atoms_like_it_with_itself": 1, "bond_lengths_ang": {"Si": [2.01]}, "height_over_the_clean_face's_outermost_heavy_atom_ang": 3.3, "binding_energy_eV": {"r²SCAN": 206.21, "HSE06": 206.24, "PBEsol": 206.15}, "in_r²SCAN": {"bader_charge_without_and_with_the_hole_e": [-0.73, 0.07], "correction_for_the_hole's_images_already_included_eV": 3.54}}, {"line": "Si 2p3/2", "atom": "Si6", "which_is": "surface Si bonded to 3 Si, and to Cl of the species", "atoms_like_it_with_itself": 1, "bond_lengths_ang": {"Si": [2.33, 2.34, 2.41], "species Cl": [2.11]}, "height_over_the_clean_face's_outermost_heavy_atom_ang": -2.7, "binding_energy_eV": {"r²SCAN": 105.79, "HSE06": 105.96, "PBEsol": 105.77}, "shifts": [{"from": "the substrate's own line", "eV": {"r²SCAN": 0.73, "HSE06": 0.73, "PBEsol": 0.64}, "initial-state_part_in_r²SCAN_eV": 0.57, "final-state_part_in_r²SCAN_eV": 0.16}], "in_r²SCAN": {"bader_charge_without_and_with_the_hole_e": [0.42, -0.63], "correction_for_the_hole's_images_already_included_eV": 2.49}}, {"line": "Si 2p3/2", "atom": "Si7", "which_is": "surface Si bonded to 3 Si, and to F of the species", "atoms_like_it_with_itself": 1, "bond_lengths_ang": {"Si": [2.32, 2.33, 2.35], "species F": [1.6]}, "height_over_the_clean_face's_outermost_heavy_atom_ang": -2.1, "binding_energy_eV": {"r²SCAN": 105.97, "HSE06": 106.11, "PBEsol": 105.92}, "shifts": [{"from": "the substrate's own line", "eV": {"r²SCAN": 0.9, "HSE06": 0.88, "PBEsol": 0.78}, "initial-state_part_in_r²SCAN_eV": 0.49, "final-state_part_in_r²SCAN_eV": 0.41}], "in_r²SCAN": {"bader_charge_without_and_with_the_hole_e": [0.9, -0.31], "correction_for_the_hole's_images_already_included_eV": 2.5}}], "agreement_of_the_functionals": {"shifts_whose_sign_they_agree_on": 6, "shifts_whose_sign_they_disagree_on": 0, "their_mean_span": "0.22 eV, or 7% of the shifts' mean size"}, "clean_face's_top_atoms'_binding_energies_in_r²SCAN_eV": ["Cl bonded to Si, 0.0 Å deep: 204.47", "Si bonded to Cl and 3 Si, 2.1 Å deep: 105.86", "Si bonded to 4 Si, 2.8 Å deep: 104.90"], "structure": {"about": "In Å, with z along the outward normal. The atoms with lines are numbered, and the rest of the species and the slab's nearest atoms follow.", "cell_ang": [[11.531, 0.0, 0.0], [-5.766, 9.986, 0.0], [0.0, 0.0, 25.0]], "atoms": ["Cl1 0.00 0.00 0.00", "F2 3.14 -0.44 0.70", "F3 0.42 -0.45 3.25", "Si4 -1.09 -0.75 3.53", "Cl5 -1.25 -2.54 4.44", "Si6 1.20 0.80 -1.53", "Si7 3.10 -0.40 -0.90", "F -1.83 -0.81 2.15", "Cl -1.89 0.72 4.63", "Si 4.95 0.73 -1.72", "Si 1.07 3.04 -0.88", "Si 2.82 -2.61 -1.68", "Si 0.88 0.63 -3.92", "Si -1.19 -2.34 -1.73", "Cl 6.67 -0.47 1.12", "Si -2.71 0.31 -1.72", "Cl -2.90 -3.72 1.13", "Cl 1.05 3.09 1.18"]}, "run_times": ["the ground state of a slab in VASP, in PBEsol and then r²SCAN, with its answer to a field (76 atoms): 577 s on 16 vCPUs (AMD EPYC).", "the ground state of a slab in VASP, in PBEsol and then r²SCAN and then HSE06 (76 atoms): 638 s on 16 vCPUs (AMD EPYC).", "a core hole of a slab in VASP, in PBEsol and then r²SCAN, 7 runs (76 atoms): 271 to 589 s each on 16 vCPUs (AMD EPYC, Intel Xeon).", "a core hole of a slab in VASP, in PBEsol and then r²SCAN and then HSE06, 7 runs (76 atoms): 352 to 784 s each on 16 vCPUs (AMD EPYC, Intel Xeon)."]}